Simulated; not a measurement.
{"material": "amorphous SiO₂/largely crystalline HfO₂ with an oxide layer of 75% Zr and 25% Dy", "family": "dipole layers between amorphous silica and largely crystalline hafnia", "design": {"dopant": "Dy", "codopant": "Zr", "share": 75}, "added_cations_1e14_per_cm2": {"Dy": 1.81, "Zr": 5.44}, "method": "Learned potentials made this structure. NEP89 quenched the two films, and PET-MAD relaxed them, and then, with every mass set to 25 u, melted the middle of the stack at 5000 K, held it at 3200 K for 4.5 ps, cooled it to 1400 K in 9 ps and then to 100 K, and relaxed it. r²SCAN in our DFT code at 500 eV (PAW, Γ point, dipole correction) then relaxed it for up to 12 steps, towards 0.12 eV/Å. Atoms tagged 0 stayed where the potentials put them, and those tagged 2 moved as one body. The undoped stacks' and crystalline oxides' values were calculated beforehand in our DFT code, with the same PAW files. A threshold shift is the vacuum step of a blank, which is the same stack with a layer of HfO₂, less this stack's. The learned potential is poor for open 4f shells, so it melted Y in place of Dy, and only the DFT relaxation tells the two apart. There Dy is trivalent, with its 4f electrons held in the core, so their levels are left out of the gap.", "check_against_measurements": "This method missed its check: for six elements, differences between mean shifts were 0.32 V off, where 0.25 was allowed and predicting no change gives 0.44. That supports a large change's direction, and not its size. The other quantities are unchecked. Measured with Dy alone, in other stacks: about −0.25 V from a 1 nm cap, of which an unknown share reached the interface (Van Elshocht et al., Journal of Vacuum Science and Technology B 27, 209, 2009). No measured shift was compared for Zr.", "limits": "There is no silicon channel, gate metal or fixed charge, and the layer was put at the interface by hand. The potentials have no explicit long-range electrostatics. PET-MAD's energies favour large dipoles more than r²SCAN's do, so it probably exaggerates differences between layers. The slab's free faces can set its gap. The melt's height is fixed by an assumed volume for each oxide, which the added thickness mostly repeats.", "note": "This is one small glass. Its step scatters from glass to glass by 0.6 to 1.2 V, depending on the layer, so only the mean of many is a prediction. A state's shares are as our DFT code divides it among the atoms, and another division would give other shares.", "caution": "Some of these results are doubtful; see the notes after them.", "zero_of_the_shifts": "The blank only adds HfO₂ to HfO₂, which should shift nothing, yet its vacuum step lies 0.26 ± 0.05 V from that of the stack with no layer, for an unknown cause. So the zero of these shifts is unsure by about that much, and those from the blank were mostly more negative than the measured ones. This layer's mean shift is negative from the blank and positive from the stack with no layer, so the calculation doesn't show which way it moves a threshold.", "threshold_shift_of_all_cells_V": {"mean": -0.199, "standard_error": 0.063, "cells": 128, "mean_from_the_stack_with_no_layer": 0.065}, "r2SCAN": {"vacuum_step_hafnia_less_silica_eV": -0.595, "slab_gap_eV": 3.386, "highest_filled_state_shares": {"O": 0.95, "Si": 0.0, "Hf": 0.05, "Zr": 0.0, "Dy": 0.0}, "lowest_empty_state_shares": {"O": 0.31, "Si": 0.02, "Hf": 0.05, "Zr": 0.61, "Dy": 0.02}, "threshold_shift_V": -1.791, "largest_force_left_eV_per_angstrom": 0.083, "dopants": {"Dy": {"effective_coordination_number": 4.47, "oxygen_bond_angstrom": 2.2, "share_of_its_oxygens_on_Si": 0.8, "share_of_its_oxygens_on_Hf": 0.5}, "Zr": {"effective_coordination_number": 5.12, "oxygen_bond_angstrom": 2.07, "share_of_its_oxygens_on_Si": 0.4, "share_of_its_oxygens_on_Hf": 0.64}}, "Si_O_Si_bridges": 41, "oxygens_on_one_Si": 14, "O_O_bonds": 0}, "structure_from_the_learned_potentials": {"cell_angstrom": [10.5, 10.5, 29.0], "elements": "O Si Si Si O O O Si O O O Si Si O Si O Si Si Si O Si O O Si O O O Si Si O O O O O Si O O Si O O Si O O O O Si O O Si O O O O Si O Si O O O Si Si O O Si O O O O O O O O Hf O O Hf O O O O Hf O O Hf Hf O Hf O O O Hf O Hf O O O O O Hf O Hf O O O Hf O O Hf O O Hf Hf O O Hf O O O O Hf Hf O O O O Hf O Hf O O Hf O O O Hf O O O Hf O Hf O O Hf O O O O Zr O O Zr Zr O Zr O O O O O Dy Zr O Dy O Zr O", "tags": "11100011111001000110111001011001110001011000001100101011000001110010000121212211121221122211111221212111221211112122221122111122221211222222112111111111111111111111111", "positions_angstrom": [[6.466, 2.091, 13.309], [3.549, 4.192, 11.326], [6.347, 7.436, 9.065], [1.159, 3.825, 5.865], [6.919, 7.622, 5.88], [6.469, 1.469, 6.102], [10.273, 4.426, 9.951], [0.465, 4.886, 11.38], [10.079, 9.128, 12.015], [7.828, 10.287, 10.87], [6.184, 7.58, 12.705], [8.874, 3.632, 6.19], [10.361, 4.846, 8.365], [4.272, 9.942, 16.357], [3.841, 4.795, 5.668], [1.033, 4.197, 7.451], [7.846, 0.888, 6.779], [7.221, 0.953, 9.837], [4.672, 9.959, 9.792], [4.77, 3.497, 5.269], [10.192, 7.57, 12.419], [10.175, 0.687, 10.311], [4.975, 7.761, 14.893], [8.081, 8.376, 6.764], [1.217, 0.791, 8.101], [9.976, 4.378, 12.606], [1.856, 8.238, 7.282], [6.394, 8.184, 14.237], [0.674, 10.364, 9.323], [8.982, 2.022, 6.483], [10.392, 9.069, 8.734], [4.188, 2.92, 12.122], [5.41, 8.516, 9.809], [8.655, 7.026, 12.267], [2.26, 1.358, 6.999], [3.602, 4.779, 7.268], [3.718, 9.927, 8.492], [9.306, 10.488, 11.502], [2.317, 4.683, 5.076], [7.589, 2.404, 10.368], [4.853, 2.4, 13.511], [7.567, 8.204, 8.324], [1.594, 2.268, 5.85], [10.159, 4.002, 5.238], [4.715, 6.122, 5.347], [6.066, 3.047, 6.152], [3.985, 5.595, 11.955], [5.645, 0.721, 9.678], [0.318, 7.854, 7.758], [0.245, 6.421, 8.531], [1.734, 9.719, 10.376], [8.157, 9.908, 6.223], [1.737, 0.824, 12.535], [4.162, 3.597, 8.21], [1.893, 4.137, 11.45], [7.117, 6.54, 11.877], [7.372, 3.883, 5.628], [3.384, 2.216, 7.811], [7.768, 0.681, 8.365], [3.17, 9.232, 7.116], [5.41, 7.195, 6.357], [3.975, 3.986, 9.76], [6.878, 6.482, 10.29], [2.478, 10.1, 11.766], [5.585, 6.609, 7.872], [2.811, 0.039, 6.222], [3.99, 10.252, 11.226], [9.612, 7.793, 6.637], [8.996, 4.578, 7.513], [4.389, 8.449, 6.425], [5.712, 3.369, 7.724], [7.22, 5.141, 12.682], [4.208, 0.037, 23.495], [2.185, 6.733, 17.706], [5.68, 0.038, 22.11], [2.723, 10.478, 19.622], [2.915, 8.795, 23.868], [8.2, 7.036, 21.916], [4.736, 3.632, 14.588], [9.278, 2.474, 14.816], [7.714, 0.916, 14.689], [8.204, 3.537, 21.917], [2.52, 8.225, 15.559], [4.208, 3.538, 23.498], [6.792, 5.29, 22.402], [6.657, 1.826, 16.074], [9.201, 3.592, 16.661], [5.675, 7.039, 22.108], [0.109, 1.787, 23.918], [0.108, 8.789, 23.921], [7.818, 10.426, 19.726], [6.915, 5.246, 20.229], [8.003, 3.676, 19.781], [9.809, 3.954, 19.045], [1.731, 5.331, 20.216], [2.955, 0.039, 21.91], [5.356, 8.786, 23.923], [1.729, 8.764, 20.312], [9.46, 3.537, 23.498], [6.773, 8.812, 20.285], [1.542, 5.292, 22.396], [4.431, 2.757, 17.05], [8.296, 7.171, 18.411], [10.229, 8.361, 16.701], [1.545, 1.79, 22.395], [0.424, 7.041, 22.105], [1.79, 0.213, 17.908], [6.795, 1.788, 22.403], [1.637, 1.776, 20.212], [7.473, 3.777, 17.8], [4.16, 7.694, 17.039], [6.538, 7.055, 19.345], [5.68, 3.539, 22.111], [6.908, 10.254, 17.939], [1.544, 8.79, 22.394], [0.429, 0.039, 22.105], [0.106, 5.289, 23.921], [5.353, 5.289, 23.924], [10.056, 5.344, 15.906], [1.236, 3.574, 19.423], [9.458, 7.038, 23.498], [8.206, 0.032, 21.918], [7.705, 4.479, 15.308], [3.6, 8.775, 18.656], [4.578, 6.544, 19.12], [0.035, 0.045, 17.113], [2.953, 3.54, 21.914], [9.463, 0.036, 23.497], [8.166, 5.29, 23.872], [8.169, 1.79, 23.873], [8.105, 8.584, 17.068], [2.913, 5.294, 23.867], [4.472, 0.827, 19.208], [2.306, 5.699, 14.981], [6.793, 8.788, 22.401], [2.948, 7.048, 21.912], [0.427, 3.54, 22.106], [2.916, 1.791, 23.867], [4.205, 7.04, 23.496], [5.356, 1.788, 23.924], [0.997, 6.962, 16.112], [6.139, 7.822, 17.402], [8.166, 8.788, 23.874], [2.737, 7.1, 19.7], [1.836, 3.02, 14.695], [9.983, 1.938, 17.326], [7.29, 1.834, 20.128], [10.468, 7.212, 13.983], [2.958, 4.071, 16.02], [1.795, 3.799, 17.59], [2.646, 8.974, 12.977], [2.942, 10.118, 14.824], [5.21, 0.841, 17.417], [7.683, 7.444, 15.021], [5.933, 3.942, 16.311], [6.683, 9.751, 14.205], [0.63, 6.546, 11.542], [4.621, 5.439, 16.545], [9.343, 9.884, 18.657], [1.069, 0.344, 15.187], [8.048, 3.142, 12.213], [0.592, 1.84, 13.903], [8.766, 10.264, 15.885], [3.426, 6.894, 13.548], [4.115, 1.079, 14.094], [8.794, 5.812, 14.291], [9.182, 1.031, 12.768]]}, "structure_after_r2SCAN": {"cell_angstrom": [10.5, 10.5, 29.0], "elements": "O Si Si Si O O O Si O O O Si Si O Si O Si Si Si O Si O O Si O O O Si Si O O O O O Si O O Si O O Si O O O O Si O O Si O O O O Si O Si O O O Si Si O O Si O O O O O O O O Hf O O Hf O O O O Hf O O Hf Hf O Hf O O O Hf O Hf O O O O O Hf O Hf O O O Hf O O Hf O O Hf Hf O O Hf O O O O Hf Hf O O O O Hf O Hf O O Hf O O O Hf O O O Hf O Hf O O Hf O O O O Zr O O Zr Zr O Zr O O O O O Dy Zr O Dy O Zr O", "tags": "11100011111001000110111001011001110001011000001100101011000001110010000121212211121221122211111221212111221211112122221122111122221211222222112111111111111111111111111", "positions_angstrom": [[6.381, 1.969, 13.19], [3.513, 4.117, 11.302], [6.343, 7.437, 9.049], [1.159, 3.825, 5.865], [6.919, 7.622, 5.88], [6.469, 1.469, 6.102], [10.264, 4.393, 9.928], [0.442, 4.842, 11.361], [10.04, 9.061, 11.913], [7.802, 10.23, 10.801], [6.174, 7.552, 12.551], [8.874, 3.632, 6.19], [10.361, 4.846, 8.365], [4.21, 9.818, 16.234], [3.841, 4.795, 5.668], [1.033, 4.197, 7.451], [7.846, 0.888, 6.779], [7.205, 0.944, 9.829], [4.674, 9.954, 9.788], [4.77, 3.497, 5.269], [10.163, 7.513, 12.332], [10.163, 0.673, 10.281], [4.895, 7.662, 14.727], [8.081, 8.376, 6.764], [1.217, 0.791, 8.101], [9.932, 4.365, 12.571], [1.856, 8.238, 7.282], [6.314, 8.109, 14.097], [0.672, 10.36, 9.308], [8.982, 2.022, 6.483], [10.392, 9.069, 8.734], [4.105, 2.785, 12.013], [5.414, 8.512, 9.802], [8.646, 6.933, 12.151], [2.26, 1.358, 6.999], [3.602, 4.779, 7.268], [3.718, 9.927, 8.492], [9.276, 10.428, 11.427], [2.317, 4.683, 5.076], [7.604, 2.377, 10.379], [4.771, 2.267, 13.4], [7.567, 8.204, 8.324], [1.594, 2.268, 5.85], [10.159, 4.002, 5.238], [4.715, 6.122, 5.347], [6.066, 3.047, 6.152], [3.998, 5.496, 11.931], [5.626, 0.73, 9.669], [0.318, 7.854, 7.758], [0.245, 6.421, 8.531], [1.736, 9.674, 10.319], [8.157, 9.908, 6.223], [1.681, 0.771, 12.44], [4.162, 3.597, 8.21], [1.861, 4.087, 11.438], [7.095, 6.478, 11.781], [7.372, 3.883, 5.628], [3.384, 2.216, 7.811], [7.768, 0.681, 8.365], [3.17, 9.232, 7.116], [5.41, 7.195, 6.357], [3.944, 3.984, 9.738], [6.871, 6.414, 10.199], [2.457, 10.055, 11.715], [5.585, 6.609, 7.872], [2.811, 0.039, 6.222], [3.978, 10.226, 11.214], [9.612, 7.793, 6.637], [8.996, 4.578, 7.513], [4.389, 8.449, 6.425], [5.712, 3.369, 7.724], [7.164, 5.092, 12.599], [4.08, -0.094, 23.257], [2.108, 6.572, 17.525], [5.552, -0.092, 21.872], [2.626, 10.336, 19.412], [2.787, 8.664, 23.629], [8.072, 6.906, 21.677], [4.647, 3.518, 14.446], [9.19, 2.385, 14.682], [7.645, 0.812, 14.586], [8.075, 3.407, 21.679], [2.456, 8.089, 15.418], [4.08, 3.407, 23.259], [6.664, 5.16, 22.163], [6.576, 1.751, 15.93], [9.142, 3.487, 16.538], [5.547, 6.908, 21.87], [-0.019, 1.656, 23.68], [-0.02, 8.658, 23.682], [7.69, 10.309, 19.519], [6.777, 5.099, 20.016], [7.87, 3.546, 19.572], [9.684, 3.816, 18.845], [1.603, 5.203, 19.999], [2.826, -0.092, 21.671], [5.228, 8.656, 23.685], [1.595, 8.631, 20.072], [9.332, 3.407, 23.26], [6.651, 8.694, 20.054], [1.413, 5.161, 22.158], [4.354, 2.706, 16.916], [8.207, 7.005, 18.236], [10.144, 8.233, 16.56], [1.417, 1.659, 22.156], [0.296, 6.91, 21.867], [1.735, 0.063, 17.667], [6.667, 1.657, 22.165], [1.501, 1.624, 19.981], [7.382, 3.692, 17.602], [4.101, 7.554, 16.886], [6.446, 6.919, 19.16], [5.552, 3.408, 21.872], [6.799, 10.147, 17.732], [1.416, 8.66, 22.155], [0.301, -0.091, 21.866], [-0.022, 5.158, 23.682], [5.225, 5.158, 23.685], [9.976, 5.258, 15.783], [1.109, 3.442, 19.241], [9.33, 6.908, 23.259], [8.078, -0.099, 21.679], [7.656, 4.362, 15.123], [3.522, 8.639, 18.502], [4.48, 6.419, 18.904], [-0.064, -0.1, 16.965], [2.824, 3.41, 21.675], [9.334, -0.095, 23.258], [8.038, 5.16, 23.633], [8.041, 1.66, 23.634], [8.022, 8.452, 16.916], [2.784, 5.163, 23.629], [4.364, 0.722, 19.027], [2.186, 5.569, 14.809], [6.665, 8.658, 22.162], [2.82, 6.917, 21.673], [0.299, 3.41, 21.867], [2.788, 1.66, 23.628], [4.077, 6.909, 23.258], [5.228, 1.657, 23.685], [0.916, 6.846, 15.966], [6.065, 7.71, 17.234], [8.038, 8.657, 23.635], [2.629, 6.966, 19.501], [1.77, 2.884, 14.609], [9.864, 1.787, 17.169], [7.146, 1.714, 19.895], [10.419, 7.165, 13.892], [2.876, 3.973, 15.892], [1.636, 3.673, 17.404], [2.575, 8.902, 12.886], [2.857, 10.006, 14.762], [5.125, 0.766, 17.254], [7.597, 7.36, 14.876], [5.865, 3.868, 16.132], [6.58, 9.676, 14.101], [0.641, 6.498, 11.487], [4.538, 5.365, 16.34], [9.223, 9.732, 18.487], [0.949, 0.189, 15.048], [8.008, 3.088, 12.252], [0.515, 1.716, 13.826], [8.686, 10.13, 15.736], [3.313, 6.81, 13.448], [4.025, 0.965, 14.006], [8.74, 5.741, 14.182], [9.127, 0.94, 12.7]]}, "notes_on_the_results": {"known_limit": "Where our DFT code holds a lanthanide's 4f shell in the core, it uses pslibrary's PAW files with an added f projector. That projector was set by agreement with VASP, so a repeat in VASP isn't wholly independent. "}, "run_times": ["melt and quench of 2 cells with the learned potential PET-MAD, 64 runs (167 atoms): 2,020 to 5,222 s each on 4 vCPUs (AMD EPYC, Intel Xeon).", "r²SCAN relaxation in our DFT code, 128 runs (167 atoms): 122 to 805 s each on 16 vCPUs (AMD EPYC, Intel Xeon).", "HSE06 single point in our DFT code, 4 runs (167 atoms): 458 to 646 s each on 16 vCPUs (AMD EPYC)."]}